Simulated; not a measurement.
{"series": "Ba on Sc's site in different crystals", "what_changes": "the host, in order of its band gap", "about": "These values are gathered from the members' own records, and the series may have further members that aren't given here. A pair of members is compared in the methods that have both. The methods disagree on it if two put it in opposite orders, each by more than any stated margin, and it's otherwise too close to tell if one is within that margin. Signs are counted likewise. A percentage is null where the mean size is within the margin. Agreement between methods doesn't show that they're right.", "quantities": [{"quantity": "the donor level, at which it stops being positive, in eV below the conduction-band bottom", "methods_and_checks": ["Each member is one guest atom in a supercell at one k-point, corrected for the cell's size, and usually by a larger cell in r²SCAN, which in narrow gaps has four. With VASP its structures were searched for in PBEsol and relaxed in r²SCAN, with rVV10 where that is named. The hybrids HSE06 and DD-RSH-CAM, in our DFT code, start mainly from those and from each other's, and r²SCAN's levels are set against HSE06's band edges, so the three aren't independent. Spin–orbit coupling is left out. Where an element has several sites, members may be on different ones. A value that isn't settled is left out, and the members' own records have further doubts. On 104 measured levels r²SCAN was 14% of the gap off on average, which passed our mark. It missed on 3d metals on a site and in Ge. On 105 measured levels HSE06 was 13% of the gap off on average, which passed our mark. It missed on 3d metals on a site, on interstitials and in Ge. On 98 measured levels DD-RSH-CAM was 16% of the gap off on average, which passed our mark. It missed on 3d metals on a site, on interstitials, in Ge, on single acceptors, on interstitial hydrogen and on 3d metals. The tests of the method as it's run here weren't blind: the calculation, and our rules for which values count, were refined after results on those cases had been seen, though nothing was fitted to them. In earlier blind tests against measurement, all three passed our mark on hydrogen and missed it on single donors, and r²SCAN passed it on 3d metals and missed it on single acceptors. A level in the gap is never negative, so the tally of signs says nothing here."], "members": [{"member": "Sc2O3 (Ia-3)", "note": "It is (+1/−1) in HSE06 and DD-RSH-CAM. It isn't settled in r²SCAN.", "HSE06": 4.52, "DD-RSH-CAM": 5.2}, {"member": "ScAl7N8 (Cm)", "note": "It isn't settled in r²SCAN.", "HSE06": 4.1, "DD-RSH-CAM": 4.13}], "agreement": {"margin": 0.05, "DD-RSH-CAM against HSE06": {"on_each_member's_sign": {"agree": 2, "disagree": 0}, "on_each_pair's_order": {"agree": 1, "disagree": 0}, "mean_difference": 0.355, "mean_absolute_difference_as_percent_of_the_mean_size": 8.2, "mean_absolute_difference_in_changes_between_members_as_percent_of_their_mean_size": 154.8}}}, {"quantity": "the acceptor level, at which it turns negative, in eV above the valence-band top", "methods_and_checks": ["Each member is one guest atom in a supercell at one k-point, corrected for the cell's size, and usually by a larger cell in r²SCAN, which in narrow gaps has four. With VASP its structures were searched for in PBEsol and relaxed in r²SCAN, with rVV10 where that is named. The hybrids HSE06 and DD-RSH-CAM, in our DFT code, start mainly from those and from each other's, and r²SCAN's levels are set against HSE06's band edges, so the three aren't independent. Spin–orbit coupling is left out. Where an element has several sites, members may be on different ones. A value that isn't settled is left out, and the members' own records have further doubts. On 104 measured levels r²SCAN was 14% of the gap off on average, which passed our mark. It missed on 3d metals on a site and in Ge. On 105 measured levels HSE06 was 13% of the gap off on average, which passed our mark. It missed on 3d metals on a site, on interstitials and in Ge. On 98 measured levels DD-RSH-CAM was 16% of the gap off on average, which passed our mark. It missed on 3d metals on a site, on interstitials, in Ge, on single acceptors, on interstitial hydrogen and on 3d metals. The tests of the method as it's run here weren't blind: the calculation, and our rules for which values count, were refined after results on those cases had been seen, though nothing was fitted to them. In earlier blind tests against measurement, all three passed our mark on hydrogen and missed it on single donors, and r²SCAN passed it on 3d metals and missed it on single acceptors. A level in the gap is never negative, so the tally of signs says nothing here."], "members": [{"member": "Sc2O3 (Ia-3)", "note": "It is (+1/−1) in HSE06 and DD-RSH-CAM. It rests on a trapped carrier's orbital in r²SCAN.", "r²SCAN": 1.16, "HSE06": 1.2, "DD-RSH-CAM": 2.08}, {"member": "ScAl7N8 (Cm)", "note": "It rests on a trapped carrier's orbital in r²SCAN.", "r²SCAN": 2.16, "HSE06": 1.88, "DD-RSH-CAM": 2.51}], "agreement": {"margin": 0.05, "all methods": {"on_each_member's_sign": {"agree": 2, "disagree": 0}, "on_each_pair's_order": {"agree": 1, "disagree": 0}}, "HSE06 against r²SCAN": {"on_each_member's_sign": {"agree": 2, "disagree": 0}, "on_each_pair's_order": {"agree": 1, "disagree": 0}, "mean_difference": -0.12, "mean_absolute_difference_as_percent_of_the_mean_size": 9.6, "mean_absolute_difference_in_changes_between_members_as_percent_of_their_mean_size": 32.0}, "DD-RSH-CAM against r²SCAN": {"on_each_member's_sign": {"agree": 2, "disagree": 0}, "on_each_pair's_order": {"agree": 1, "disagree": 0}, "mean_difference": 0.635, "mean_absolute_difference_as_percent_of_the_mean_size": 38.3, "mean_absolute_difference_in_changes_between_members_as_percent_of_their_mean_size": 57.0}}}, {"quantity": "formation energy from the elements at 0 K, with the Fermi level in mid-gap, in eV", "methods_and_checks": ["The guest comes from its element at 0 K, and any atom that it replaces returns to its own, so no compound limits their chemical potentials. The Fermi level is in the middle of HSE06's gap, and each method has its own lowest charge there. The elements have r²SCAN's structures and magnetic orders in each method, but for weak moments and moves worth under 0.05 eV, and any change that r²SCAN found in a larger supercell is added in each. Unless it's noted otherwise, the r²SCAN and rev-vdW-DF2 values are VASP's, shifted by our DFT code's difference from it on single points in r²SCAN. The HSE06 value comes from the same code and supercells as its levels, with no dispersion forces. The rev-vdW-DF2 value comes from single points in VASP on r²SCAN's structures and spins, at each charge within 0.5 eV of the lowest in r²SCAN. HSE06's and rev-vdW-DF2's formation energies haven't been checked against measurements."], "members": [{"member": "Sc2O3 (Ia-3)", "note": "HSE06's value rests on elemental Sc, and a hybrid is poorly suited to a metal with partly filled d bands.", "r²SCAN": 5.23, "HSE06": 5.53, "rev-vdW-DF2": 4.7}, {"member": "ScAl7N8 (Cm)", "note": "HSE06's value rests on elemental Sc, and a hybrid is poorly suited to a metal with partly filled d bands.", "r²SCAN": 7.23, "HSE06": 7.25, "rev-vdW-DF2": 6.75}], "agreement": {"margin": 0.1, "all methods": {"on_each_member's_sign": {"agree": 2, "disagree": 0}, "on_each_pair's_order": {"agree": 1, "disagree": 0}}, "HSE06 against r²SCAN": {"on_each_member's_sign": {"agree": 2, "disagree": 0}, "on_each_pair's_order": {"agree": 1, "disagree": 0}, "mean_difference": 0.16, "mean_absolute_difference_as_percent_of_the_mean_size": 2.6, "mean_absolute_difference_in_changes_between_members_as_percent_of_their_mean_size": 14.0}, "rev-vdW-DF2 against r²SCAN": {"on_each_member's_sign": {"agree": 2, "disagree": 0}, "on_each_pair's_order": {"agree": 1, "disagree": 0}, "mean_difference": -0.505, "mean_absolute_difference_as_percent_of_the_mean_size": 8.1, "mean_absolute_difference_in_changes_between_members_as_percent_of_their_mean_size": 2.5}}}]}